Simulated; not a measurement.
{"formula": "U2O3Br4", "space_group": "C2/m", "property": "one free layer's structure and bands, and the energy to peel it off the crystal", "method": {"name": "r²SCAN+rVV10, with HSE06 for the gap that is marked so", "program": "dft", "known_error": "Layers with moments or a Hubbard U are all but untested against measurement, and in our tests of r²SCAN+rVV10 on others its exfoliation energies lay within the wide scatter of measurements for three crystals and 35% under the one measurement for a fourth, the gaps of 11 monolayers were on average a fifth narrower than tunnelling spectra give on a substrate (which itself narrows them), and the ionisation energies of three dichalcogenides were within 0.15 eV of the usual values on a substrate, so that with the narrow gaps their affinities came out 0.4 to 0.6 eV too large, while wide-gap BN's ionisation energy was 1.5 eV too small. Those tests were all without HSE06."}, "notes": ["The gap is called direct or indirect in the zone of the layer's magnetic cell.", "X lies along the layer's a, and Y along its b.", "The f electrons may fill other orbitals in each run in HSE06 or with spin–orbit coupling, which isn't checked, so those gaps are less sure.", "The layer's other figures leave out spin–orbit coupling.", "The free layer keeps the order of spins that it has within the crystal, and no other was tried.", "The shortest contact between the crystal's layers is Br–Br.", "The layer was relaxed with about 14 Å of vacuum between its images, keeping its symmetry, and wasn't tested for distortions or unstable vibrations. Its cell is converged to about 0.3% by its stress, with any steps made between relaxations in fixed cells.", "The space group and the ground state are the bulk crystal's, as are the sizes of the errors in the later notes, though their warnings about the method hold for the layer too.", "The remaining notes are on the crystal's structure and ground state.", "A partly filled 5f shell has several states in r²SCAN, and a calculation can end in one that is up to 0.1 eV per atom above the lowest, with another gap and another ranking of the magnetic orders.", "The ground state's moments on uranium are the spins alone, without the orbital moments that spin–orbit coupling brings. The real moments on uranium, and their order, may be quite different, or they may vanish.", "r²SCAN puts the filled 5f levels of uranium too high and the empty ones too low, so the real gap may be much wider than r²SCAN's, as it was by 1.5 to 2 eV in our tests of three dioxides.", "With spin–orbit coupling a gap in r²SCAN+rVV10 is usually too narrow, so it needn't be nearer the real one than the gap without.", "r²SCAN+rVV10 can choose the wrong magnetic order, or give one to a crystal that really has none."], "caution": "Some of these results are doubtful; see the notes after them.", "values": {"exfoliation_energy_meV_per_Å2": 11.3, "exfoliation_energy_meV_per_atom": 39, "layer_band_gap_eV": 1.34, "layer_gap_is_direct": null, "layer_least_direct_gap_eV": 1.34, "layer_least_direct_gap_at": "Γ", "layer_band_gap_hse06_eV": 2.89, "layer_band_gap_with_spin_orbit_eV": 1.03, "layer_ionisation_energy_eV": 7.12, "layer_electron_affinity_eV": 5.78, "layer_magnetic_order": "antiferromagnetic", "layer_thickness_between_outermost_nuclei_Å": 6.74, "layer_strain_when_freed_percent": {"least": 0.0, "greatest": 1.1}, "layer_spacing_in_the_crystal_Å": 8.25, "shortest_contact_between_layers_Å": 3.8}, "structure": {"free_layer": {"layer_group_in_its_standard_setting": "p2/m11", "cell": {"a": 7.642, "b": 8.206, "gamma": 90.0}, "columns": ["element", "x", "y", "height_Å", "moment_within_its_sphere_μB"], "atoms": [["U", 0.2583, 0.2501, -0.895, -0.91], ["U", 0.2583, 0.7501, -0.895, 0.91], ["U", 0.7417, 0.2501, 0.895, 0.91], ["U", 0.7417, 0.7501, 0.895, -0.91], ["O", 0.2475, 0.0001, -0.842, 0.0], ["O", 0.2475, 0.5001, -0.842, 0.0], ["O", 0.5, 0.2501, 0.0, 0.0], ["O", 0.5, 0.7501, 0.0, 0.0], ["O", 0.7524, 0.0001, 0.842, 0.0], ["O", 0.7524, 0.5001, 0.842, 0.0], ["Br", 0.3827, 0.2501, -3.371, 0.03], ["Br", 0.3827, 0.7501, -3.371, -0.03], ["Br", 0.8971, 0.2501, -1.74, 0.0], ["Br", 0.8971, 0.7501, -1.74, 0.0], ["Br", 0.1029, 0.2501, 1.74, 0.0], ["Br", 0.1029, 0.7501, 1.74, 0.0], ["Br", 0.6173, 0.2501, 3.371, -0.03], ["Br", 0.6173, 0.7501, 3.371, 0.03]], "relaxed_in": "r²SCAN+rVV10"}, "bulk_crystal": {"cell": {"a": 17.37, "b": 4.102, "c": 7.56, "beta": 108.3}, "sites": [["U", "4i", 0.0571, 0, 0.2822], ["O", "2a", 0, 0, 0], ["O", "4i", 0.4456, 0, 0.7091], ["Br", "4i", 0.1035, 0, 0.6832], ["Br", "4i", 0.2052, 0, 0.2488]], "relaxed_in": "r²SCAN+rVV10", "starting_structure": "a calculated one from the Alexandria database"}}, "ground_state": {"method": "r²SCAN+rVV10", "program": "dft", "energy_above_hull_meV_per_atom": 35, "magnetic_order": "antiferromagnetic"}, "notes_on_the_results": {"notes": ["The layer's gap comes out indirect, with its valence top at X and its conduction bottom at Γ, but by under 0.1 eV, too little for the method to settle.", "In HSE06, by the DFT code, at the same positions and without spin–orbit coupling, the layer's gap is 2.89 eV. The crystal's gap in HSE06 is 2.79 eV.", "In the DFT code's r²SCAN+rVV10, the layer's gap is 1.03 eV with spin–orbit coupling and 1.34 eV without. The run with the coupling was started with the spins along the layer's normal.", "The cell given is the layer's magnetic one, with 2 times the area of its chemical cell.", "The layer keeps about the crystal's gap, which suggests that its f electrons fill the same orbitals. If they don't, the exfoliation energy may be far off.", "The remaining notes are on the crystal's structure and ground state.", "The crystal's relaxation began in space group P-1 with 9 atoms in the primitive cell, and ended within 0.03 Å of the higher symmetry of space group C2/m."]}, "run_times": {"this_property": ["r²SCAN+rVV10 single point, 10 runs (18 atoms, spin-polarised): from 9 s to 21 s (both of those: 36 k-points) on 16 vCPUs, summing to 2.1 min.", "r²SCAN+rVV10 relaxation in a fixed cell, 4 runs (18 atoms, 9 k-points, spin-polarised, cell with vacuum, 6 steps): 17 to 53 s each on 16 vCPUs, summing to 2.1 min.", "r²SCAN+rVV10 single point with band energies, 5 runs (18 atoms, 9 k-points, spin-polarised, cell with vacuum): from 16 s (bands at 14 k-points) to 65 s (bands at 55 k-points) on 16 vCPUs, summing to 3.1 min.", "HSE06 single point with band energies, 4 runs (18 atoms, bands at 2 k-points, spin-polarised): from 5.3 min (18 k-points) to 10 min (4 k-points, cell with vacuum) on 32 vCPUs (Intel Xeon), summing to 33 min.", "PBEsol+U single point, 4 runs (18 atoms, spin-polarised): from 10 s (6 k-points) to 58 s (4 k-points, cell with vacuum) on 4 vCPUs, summing to 1.9 min.", "PBEsol+U search for the lowest filling of the orbitals, 2 runs (18 atoms, spin-polarised, light settings): 1.7 min (6 k-points) and 4.6 min (4 k-points, cell with vacuum) on 4 vCPUs (Intel Xeon).", "r²SCAN+rVV10+SOC single point with band energies, 2 runs (18 atoms, 9 k-points, cell with vacuum): 40 s (with a search for the band edges over many further k-points) and 57 s (bands at 14 k-points) on 16 vCPUs (AMD EPYC).", "Together these used 21 vCPU-hours."]}}